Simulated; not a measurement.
{"formula": "NaAgHfCl6", "space_group": "P-31c", "property": "band gap", "method": {"name": "HSE06, without phonons or spin–orbit coupling, but for the values that name the coupling", "program": "dft"}, "notes": ["The change that spin–orbit coupling makes to the gap is from HSE06 made self-consistent with it."], "structure": {"cell": {"a": 6.642, "c": 11.801}, "sites": [["Na", "2b", 0, 0, 0], ["Ag", "2c", "1/3", "2/3", 0.25], ["Hf", "2d", "2/3", "1/3", 0.25], ["Cl", "12i", 0.0323, 0.3658, 0.6289]], "relaxed_in": "r²SCAN+rVV10", "starting_structure": "a calculated one from the Alexandria database"}, "values": {"band_gap_eV": 4.45, "gap_type": "indirect", "valence_top_at": "Γ", "conduction_bottom_at": "M", "least_direct_gap_eV": 4.51, "least_direct_gap_at": "Γ", "band_gap_with_spin_orbit_eV": 4.39, "least_direct_gap_with_spin_orbit_eV": 4.45}, "ground_state": {"method": "r²SCAN+rVV10", "program": "dft", "energy_above_hull_meV_per_atom": 11, "band_gap_eV": 3.3, "band_gap_with_spin_orbit_eV": 3.21, "magnetic_order": "none"}, "notes_on_the_results": {"on_the_method": {"known_error": "In our tests on ten ionic halides to which it gave 4 to 6 eV, HSE06 was 1.1 to 2.6 eV narrower than the measured band gap."}}, "run_times": {"this_property": ["HSE06 single point with band energies (18 atoms, 18 k-points, bands at 3 k-points): 16 s on 16 vCPUs (AMD EPYC).", "HSE06 single point (18 atoms, 12 k-points): 7 s on 16 vCPUs (AMD EPYC).", "HSE06+SOC single point (18 atoms, 12 k-points): 53 s on 16 vCPUs (AMD EPYC).", "Together these used 20 vCPU-minutes."]}}